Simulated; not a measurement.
{"formula": "TlFeI3", "space_group": "Pnma", "property": "band gap", "method": {"name": "HSE06, without phonons or spin–orbit coupling, but for the values that name the coupling", "program": "dft", "known_error": "In our tests on 44 magnetic insulators of 3d metals, HSE06 missed the measured gap, mostly an edge of absorption, by 0.7 eV on average, and was usually too wide."}, "notes": ["HSE06's band edges were sought on its k-mesh, at points where the ground state's bands lie at or near their edges, and where its own levels pointed to a narrower gap. So a place that symmetry doesn't fix is usually taken from those bands, and is only rough.", "Excitations within a partly filled d shell can absorb light far below this gap.", "That is with the moments along c, and is only an estimate, since a magnet's band edges may be other states in the two methods.", "Coordinates of k are in the reciprocal axes of the conventional cell.", "The remaining notes are on the crystal's structure and ground state.", "r²SCAN+U+rVV10 can choose the wrong magnetic order, or give one to a crystal that really has none."], "caution": "The crystal's structure or ground state is in some doubt; see the notes after the results.", "structure": {"cell": {"a": 9.966, "b": 4.266, "c": 15.858}, "sites": [["Tl", "4c", 0.0512, 0.25, 0.1715], ["Fe", "4c", 0.3392, 0.25, 0.947], ["I", "4c", 0.223, 0.25, 0.7895], ["I", "4c", 0.3286, 0.25, 0.507], ["I", "4c", 0.4767, 0.25, 0.104]], "relaxed_in": "r²SCAN+U+rVV10 (U = 2.5 eV on Fe)", "starting_structure": "a measured one from the Crystallography Open Database"}, "values": {"band_gap_eV": 2.8, "gap_type": "indirect", "valence_top_at": "near k = (0.11, 0, 0)", "conduction_bottom_at": "zone-boundary point k = (0, 0.5, 0.5)", "least_direct_gap_eV": 3.1, "least_direct_gap_at": "near k = (0.11, 0, 0)", "band_gap_with_spin_orbit_eV": 2.52, "sizes_of_the_largest_moments_within_atomic_spheres_μB": {"Fe": 3.63}}, "ground_state": {"method": "r²SCAN+U+rVV10", "program": "dft", "energy_above_hull_meV_per_atom": 0, "band_gap_eV": 2.25, "band_gap_with_spin_orbit_eV": 1.97, "magnetic_order": "antiferromagnetic"}, "notes_on_the_results": {"notes": ["The gap with spin–orbit coupling is HSE06's, less the 0.28 eV that the coupling takes from the gap in r²SCAN+U+rVV10 on this structure.", "The remaining notes are on the crystal's structure and ground state.", "The ground state's band edges weren't searched for again with spin–orbit coupling, so its gap with that may be too wide."]}, "run_times": {"this_property": ["HSE06 single point with band energies (20 atoms, 18 k-points, bands at 9 k-points, spin-polarised): 2.0 min on 32 vCPUs (AMD EPYC)."]}}